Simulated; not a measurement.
{"formula": "CsGdCdSe3", "space_group": "Cmcm", "property": "relaxed structure and ground state", "method": {"name": "optB88-vdW", "program": "VASP 6.6.1", "in_general": "The crystal is relaxed with density functional theory in VASP, a plane-wave PAW code, using optB88-vdW, a nonlocal van der Waals functional, with spin. DFT starts from a learned potential's guess (PET-MAD or PET-OMat) where that lies near the starting structure, and from the starting structure too where the guess goes far. A few collinear magnetic orders are tried wherever a moment survives, and the relaxation keeps the starting symmetry unless such an order lowers it. All this is at 0 K, for perfectly ordered crystals, without zero-point energy, spin–orbit coupling or a Hubbard U. VASP gives the energies, forces and stresses, and our own optimiser moves the atoms and the cell, with the stress corrected for the finite cutoff."}, "structure": {"cell": {"a": 4.312, "b": 15.841, "c": 11.209}, "sites": [["Cs", "4c", 0, 0.2566, 0.25], ["Gd", "4a", 0, 0, 0], ["Cd", "4c", 0, 0.5424, 0.25], ["Se", "4c", 0, 0.939, 0.25], ["Se", "8f", 0, 0.3775, 0.5452]], "relaxed_in": "optB88-vdW", "starting_structure": "a measured one from the Crystallography Open Database", "before_relaxation": {"space_group": "Cmcm", "cell": {"a": 4.278, "b": 15.832, "c": 11.155}, "sites": [["Cs", "4c", 0, 0.2577, 0.25], ["Gd", "4a", 0, 0, 0], ["Cd", "4c", 0, 0.5417, 0.25], ["Se", "4c", 0, 0.9404, 0.25], ["Se", "8f", 0, 0.3786, 0.5471]]}}, "values": {"volume_Å3_per_atom": 31.91, "density_g_per_cm3": 5.55, "formation_energy_eV_per_atom": -1.447, "band_gap_eV": 1.31, "least_direct_gap_eV": 1.31, "magnetic_order": "antiferromagnetic", "net_spin_moment_μB_per_formula_unit": 0.0, "largest_atomic_spin_moment_μB": 6.88}, "measured": ["Measured at 153 K: a = 4.278 Å, b = 15.832 Å and c = 11.155 Å (Mitchell et al., Inorganic Chemistry, 2003; COD 4313792). The relaxed volume is 1.3% larger. In the measured cell, the relaxed fractional coordinates put every atom within 0.03 Å of its measured place."], "notes_on_the_results": {"notes": ["Relaxed CsGdCdSe₃: space group Cmcm, 12 atoms in the primitive cell, 31.91 Å³ per atom, 5.55 g/cm³", "Neighbours: Cs has 8 Se (2 at 3.60, 4 at 3.80 and 2 at 3.82 Å). Gd has 6 Se (4 at 2.94 and 2 at 2.96 Å) [GdSe₆ octahedron, angles 86 to 94°]. Cd has 4 Se (2 at 2.62 and 2 at 2.71 Å) [CdSe₄ tetrahedron, angles 106 to 122°]. Se1 has 2 Cd at 2.71 Å, 2 Gd at 2.96 Å and 2 Cs at 3.60 Å. Se2 has 1 Cd at 2.62 Å, 2 Gd at 2.94 Å and 3 Cs (2 at 3.80 and 1 at 3.82 Å). The shortest Gd–Cd distance is 3.60 Å.", "Formation energy: −1.447 eV per atom, from bcc Cs (space group Im-3m), hcp Gd (space group P6_3/mmc, antiferromagnetic in optB88-vdW, unlike the real metal), hcp Cd (space group P6_3/mmc) and trigonal Se (space group P3_121).", "Magnetism: antiferromagnetic, with no net moment. Spins are opposed in all of the Gd–Gd pairs at 4.31 Å and in all at 5.60 Å. The spins form alternating (112) layers, 3.3 Å apart. The pairs that Se bridges at over 140° are Gd–Se–Gd at 5.60 Å (142°), all opposed. The moments within atomic spheres, whose radii are about 0.4 of each atom's shortest bond and so grow with it, are Gd ±6.88 μB.", "This is the lowest state found from nine collinear starts. On the structure relaxed from parallel spins, rougher runs with fewer k-points give the states these energies in meV per Gd, by the share of Gd–Gd pairs that are opposed: this order (all at 4.31 Å, all at 5.60 Å and half at 8.21 Å), −5.3; all at 4.31 Å, half at 5.60 Å and half at 8.21 Å, −5.0; all at 4.31 Å, none at 5.60 Å and half at 8.21 Å, −3.9; none at 4.31 Å, all at 5.60 Å and all at 8.21 Å, −2.1; parallel, 0. With the full k-points, and relaxed only where that promised a gain, this state lies 4.8 meV per Gd below parallel spins. This order promised next to none, so its structure is the one to which the parallel start relaxed. The list leaves out further states, from −1.7 up.", "Band gap (optB88-vdW): 1.31 eV, direct. That is in the zone of the magnetic cell, which is twice as large as the crystal's primitive cell and folds its bands."]}, "run_times": {"this_calculation": ["VASP, optB88-vdW single point, 7 runs (12 atoms, spin-polarised): from 70 s (12 k-points, light settings) to 5.1 min (80 k-points) on 16 vCPUs, summing to 17 min.", "VASP, optB88-vdW single point, 8 runs (24 atoms, spin-polarised): from 90 s (6 k-points, light settings) to 17 min (40 k-points) on 32 vCPUs, summing to 45 min.", "The learned potential PET-OMat, finite-difference Hessian to precondition DFT's relaxation (12 atoms): 10 s on 4 vCPUs (Intel Xeon).", "VASP, optB88-vdW relaxation (12 atoms, 20 k-points, spin-polarised, 4 steps): 7.1 min on 16 vCPUs (Intel Xeon).", "VASP, optB88-vdW single point with band energies (24 atoms, 40 k-points, bands at 103 k-points, spin-polarised): 45 min on 32 vCPUs (Intel Xeon).", "Together these used 54 vCPU-hours."]}}